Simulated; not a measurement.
{"formula": "LaScZnGa", "space_group": "F-43m", "property": "plasma frequency and Fermi velocity", "method": {"name": "r²SCAN", "program": "The DFT code and BoltzTraP2 26.3.1", "known_error": "In our tests on 28 metals, its plasma frequencies missed the measured ones by 13% in the median and were mostly too high, most of all in the magnets Fe and FeSn, at 1.7 and 2.6 times the measured."}, "notes": ["BoltzTraP2 interpolated the bands from 1240 irreducible k-points. The sums over the Fermi surface are at 300 K, without spin–orbit coupling. The plasma frequency is Drude's, unscreened. All electrons are taken to have one mean free path λ, which isn't calculated. Correlations that make electrons heavier are left out."], "structure": {"cell": {"a": 7.145}, "sites": [["La", "4a", 0, 0, 0], ["Sc", "4b", 0.5, 0.5, 0.5], ["Zn", "4c", 0.25, 0.25, 0.25], ["Ga", "4d", 0.75, 0.75, 0.75]], "relaxed_in": "r²SCAN", "starting_structure": "a calculated one from the Alexandria database"}, "values": {"plasma_frequency_eV": 3.51, "rms_fermi_velocity_1e5_m_per_s": 3.75, "resistivity_times_mean_free_path_1e-16_ohm_m2": 16.8}, "ground_state": {"method": "r²SCAN", "program": "dft", "energy_above_hull_meV_per_atom": 89, "magnetic_order": "none"}, "notes_on_the_results": {"notes": ["On their own k-mesh, these sums have 0.76 states per eV and atom at the Fermi level."]}, "run_times": {"this_property": ["r²SCAN single point with band energies, 8 runs (4 atoms, 8×8×8 k-mesh): from 8 s (bands at 35 k-points) to 21 s (bands at 320 k-points) on 4 vCPUs (AMD EPYC), summing to 2.0 min.", "r²SCAN single point with band energies (4 atoms, 8×8×8 k-mesh, bands at 1,240 k-points): 14 s on 16 vCPUs (AMD EPYC).", "BoltzTraP2, band interpolation and Boltzmann transport, 5 runs (4 atoms, 3 bands): from 6 s (35 irreducible k-points) to 26 s (1,240 irreducible k-points) on 4 vCPUs (AMD EPYC), summing to 57 s.", "Together these used 16 vCPU-minutes."]}}